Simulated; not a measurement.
{"formula": "Mn3ZnC2", "space_group": "P6_3/mmc", "property": "Bader charges", "method": {"name": "r²SCAN, with Bader's analysis of the density", "program": "our DFT code", "known_error": "In our tests on over 100 crystals, our DFT code's and VASP's mean charges of an element differed by 0.01 e in the median, and by about 0.3 e at most, in perchlorates, where our DFT code's match a calculation with all the electrons."}, "notes": ["Sites are numbered by element in the order of the structure's list, and are given only where an element's atoms differ by 0.05 e or more.", "A Bader charge is not an oxidation state: in a salt it's usually smaller, and in an alloy it also counts how the atoms share the space.", "Our own script averages the atoms' charges, and gives any maximum of the density on a bond between two like atoms of a non-metal or metalloid to those atoms.", "Electrons between the atoms, as in an electride, count as an atom's unless the density has a maximum there.", "The remaining notes are on the crystal's structure and ground state.", "r²SCAN can give a metal moments that are too large, or that the real one lacks, and can choose the wrong order."], "caution": "The crystal's structure or ground state is in some doubt; see the notes after the results.", "structure": {"cell": {"a": 2.892, "c": 17.348}, "sites": [["Mn", "2a", 0, 0, 0], ["Mn", "4f", "1/3", "2/3", 0.1287], ["Zn", "2b", 0, 0, 0.25], ["C", "4f", "1/3", "2/3", 0.5724]], "relaxed_in": "r²SCAN", "starting_structure": "a calculated one from the Open Quantum Materials Database"}, "values": {"mean_charges_e": {"Mn": 0.98, "Zn": -0.22, "C": -1.35}, "charges_of_unlike_sites_e": {"Mn1": 1.24, "Mn2": 0.84}, "mean_basin_volumes_Å3": {"Mn": 9.3, "Zn": 15.7, "C": 9.6}}, "ground_state": {"method": "r²SCAN", "program": "our DFT code", "energy_above_hull_meV_per_atom": 73, "magnetic_order": "ferromagnetic", "kind_of_order_is_decided_in_this_method": false}, "notes_on_the_results": {"notes": ["The remaining notes are on the crystal's structure and ground state.", "The magnetic order is undecided, since the lowest states are too close to rank with confidence."]}, "run_times": {"this_property": ["Our DFT code, r²SCAN single point with Bader charges (12 atoms, 867 k-points, spin-polarised): 10 s on 16 vCPUs (AMD EPYC)."]}}